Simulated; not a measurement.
{"formula": "ThNi2Ge2", "space_group": "I4/mmm", "property": "optical response and colour of a metal", "method": {"name": "r²SCAN", "program": "dft", "known_error": "In our tests on 21 metals, its reflectance near 633 nm missed the measured one by 4 percentage points in the median, but by 19 to 28 in copper, TiN and AuAl₂, and in an earlier test by 38 in VN."}, "notes": ["The spectrum is that of independent particles, without local fields or spin–orbit coupling. The free electrons' damping isn't calculated, but taken as 0.1 eV. The transitions between bands are smeared by 0.1 eV, and their lifetimes, which would smooth peaks and dips, are left out.", "A reflectance is a flat surface's at normal incidence, and the colour is that of its mirror reflection in daylight. They and ε are means over polarisations. The film is free-standing and has that mean ε, and the sunlight is AM1.5G. The sphere is far smaller than the wavelength, and a value for a range is a mean over photon energy. The dip is the lowest clear local minimum from 390 to 750 nm, and its place is only rough.", "The lowest plasmon is taken as the first energy at which ε₁ rises through zero with an ε₂ under 2, or under 5 if that zero is sharp. The strongest peak of energy loss can lie far higher. Over 8 eV ε₁ often grazes zero, so the plasmon can be many eV wide, and another zero could have counted. Its energy hasn't been tested against measurement.", "The remaining notes are on the crystal's structure and ground state.", "A real form can lie above another if it is made at high pressure or temperature. DFT can also misrank two forms, as r²SCAN puts rutile above anatase, and hcp Co above bcc."], "caution": "The crystal's structure or ground state is in some doubt; see the notes after the results.", "structure": {"cell": {"a": 4.167, "c": 9.649}, "sites": [["Th", "2a", 0, 0, 0], ["Ni", "4d", 0, 0.5, 0.25], ["Ge", "4e", 0, 0, 0.3667]], "relaxed_in": "r²SCAN", "starting_structure": "a calculated one from the Materials Project"}, "values": {"unscreened_plasma_energy_of_free_electrons_eV": 4.81, "least_unscreened_plasma_energy_over_polarisations_eV": 4.24, "polarisation_of_plasmon_and_onset": "along c", "lowest_plasmon_eV": 16.0, "interband_onset_eV": null, "reflectance_percent": {"450 nm": 40, "550 nm": 46, "633 nm": 47, "650 nm": 47}, "permittivity_at_633_nm": {"ε1": 3.3, "ε2": 16}, "dip_in_reflectance": {"wavelength_nm": 410, "reflectance_percent": 35}, "interband_ε2": {"0.5 eV": 32, "0.75 eV": 21, "1 eV": 14, "1.25 eV": 11, "1.5 eV": 15, "2 eV": 15, "3 eV": 9.3, "5 eV": 13}, "colour_CIELAB": {"L*": 73, "a*": -2, "b*": 6, "C*": 6}, "sunlight_absorbed_by_an_opaque_piece_percent": 49, "daylight_through_a_10_nm_film_percent": 30, "width_of_hyperbolic_range_eV": 0.0, "absorption_of_a_small_sphere_in_water_um2_per_um3": {"400 to 700 nm": 17, "700 to 1350 nm": 7.7}, "mean_interband_ε2_from_800_to_2500_nm": 17}, "ground_state": {"method": "r²SCAN", "program": "dft", "energy_above_hull_meV_per_atom": 21, "magnetic_order": "none"}, "notes_on_the_results": {"notes": ["The free electrons' plasma energy is 4.81 eV (4.2 across c and 5.8 along c). The plasmon is given for light polarised along c, where the crystal conducts best. That polarisation's ε₁ first rises through zero at 1.50 eV, but with an ε₂ of 12 that is too damped to count as a plasmon. The lowest zero that is sharp, or has little loss, is the plasmon at 16.00 eV.", "Up to 8 eV, the mean ε₂ of the transitions between bands has local peaks of 17 at 1.7 eV and 13 at 4.9 eV. For light polarised along c, the ε₂ of the transitions between bands is already over 1 at 0.3 eV, the lowest energy that is looked at, so no onset is given. A clear window, in which it stays under 1 just above the plasmon, is looked for only where the plasmon lies under 5 eV.", "At 633 nm, depending on the polarisation, it reflects 48% across c and 45% along c, a contrast of 3 points.", "The absorption of a small sphere of it in water has no strong, clear peak between 0.5 and 5 eV, but rises to 36 μm² per μm³ by 5 eV. The sphere's plasmon needs ε₁ near −3.5 and a small ε₂.", "From 5.89 eV to 6.62 eV, ε₁ is negative for one polarisation and positive for another, and that is the widest of several such stretches. But to count as hyperbolic it has to be larger in size than ε₂ in both, and no such range is 0.05 eV wide. Within that stretch it comes nearest at 6.04 eV, where ε is −1.1 + 13i across c and 0.66 + 8.3i along c.", "The remaining notes are on the crystal's structure and ground state.", "The crystal lies 21 meV per atom above another structure of this formula, one built by analogy with a form of ThPt₂Ge₂, in space group P4/nmm."]}, "run_times": {"this_property": ["r²SCAN single point with independent-particle optics (5 atoms, 864 k-points, 48 empty bands): 5.8 min on 4 vCPUs (AMD EPYC)."]}}